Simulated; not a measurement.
{"material": "amorphous Al₇₀Mg₂₀Ti₁₀ oxide", "family": "silicate glasses and oxynitrides", "design": {"base": "Al", "second": "Ti", "second_percent": 10, "third": "Mg", "third_percent": 20, "fourth": null, "fourth_percent": 0, "nitrogen": 0}, "nominal_atomic_percent": {"Al": 28.57, "Mg": 8.16, "O": 59.18, "Ti": 4.08}, "method": "One cell of this glass, which learned potentials quenched from the melt and DFT then relaxed. One cell's values scatter about the glass's. Springs kept the hot anions from pairing. So fast a quench leaves more disorder than a real glass has, and the composition may really crystallise or unmix. VASP then calculated the cells in r²SCAN+rVV10 at one k-point, without spin. A cell counts as relaxed if no force is over 0.15 eV/Å. A learned potential proposes how the ions follow a strain or a field, and directions in which it slides are pinned. That can leave one cell's modulus a fifth too high. The moduli are Voigt's averages, an upper bound. Neighbours are counted within 1.32 times the cation's usual distance to its three nearest anions, and their means are over the cations. The mean bond length averages each kind of bond's median. The formation energy is from the elements' crystals and molecules, whose runs had their own cutoff and k-meshes, with no correction. The electrons' responses are plain r²SCAN's. The spectrum is of independent electrons on a finer mesh, with the empty bands raised by HSE06's shift. Tauc's line is fitted where α is 30,000 to 200,000 per cm, and no gap is given where it ends well below the cells' lowest transitions. The index is at 633 nm, from ε∞ in a finite field, with that spectrum's dispersion.", "check_against_measurements": {"summary": "Against measurements on dense films and bulk glasses of oxides and oxynitrides, this method's mean error, and its root-mean-square error in a change, were: density 1% low and 5% (45 cases); Young's modulus 18% low and 21% (29 cases); index 1% high and 3% (34 cases); dielectric constant κ 3% low and 37% (76 cases); Tauc gap 13% low and 23% (31 cases, and 1 with no value). Over amorphous materials of all sorts, they were 1% high and 2% for 50 bond lengths, and 1% high and 13% for 53 coordination numbers. No formation energy or thermal conductivity was compared.", "properties": {"density": {"bar": "met", "least_change_taken_as_resolved": "12%"}, "Young's modulus": {"bar": "missed, with an error in a change of 21% (23% among films), against a bar of 11% and 64% for predicting no change", "least_change_taken_as_resolved": "26%"}, "refractive index": {"bar": "missed, with an error in a change of 4.1% among films, against a bar of 3.5% and 19% for predicting no change", "least_change_taken_as_resolved": "7%"}, "dielectric constant κ": {"bar": "missed, with an error in a change of 37% (45% among films), against a bar of 15% and 90% for predicting no change", "least_change_taken_as_resolved": "45%"}, "Tauc gap": {"bar": "missed, with an error in a change of 23%, against a bar of 9% and 39% for predicting no change", "least_change_taken_as_resolved": "26%"}, "mean bond length": {"bar": "missed, with an error in a change of 2.7% among films, against a bar of 2% and 22% for predicting no change", "least_change_taken_as_resolved": "4%"}, "mean coordination number": {"bar": "missed, with an error in a change of 13% (15% among films), against a bar of 10% and 69% for predicting no change", "least_change_taken_as_resolved": "17%"}}}, "atoms_in_the_cell": {"Al": 28, "Mg": 8, "O": 58, "Ti": 4}, "density_g_per_cm3": 3.188, "youngs_modulus_gpa": 140.303, "mean_coordination": 4.725, "mean_bond_length_angstrom": 1.863, "formation_energy_ev_per_atom": -3.188, "bulk_modulus_gpa": 111.472, "shear_modulus_gpa": 54.371, "failures": [], "structure_from_the_learned_potential": {"cubic_cell_side_angstrom": 10.256, "positions_angstrom": {"Al": [[9.671, 7.848, 0.732], [6.574, 0.293, 7.294], [3.679, 9.04, 6.751], [4.71, 0.897, 8.969], [0.779, 10.2, 1.036], [3.536, 6.0, 2.933], [8.311, 4.888, 7.669], [3.696, 9.133, 0.929], [0.982, 5.268, 8.871], [6.954, 7.191, 0.411], [1.134, 5.96, 1.678], [5.915, 4.934, 9.885], [1.864, 3.05, 2.827], [2.613, 8.756, 3.322], [4.886, 6.49, 5.814], [3.984, 6.749, 8.862], [3.528, 0.957, 4.673], [9.652, 4.532, 3.891], [0.332, 2.422, 9.333], [1.683, 8.223, 8.87], [7.856, 9.749, 2.337], [7.814, 6.96, 5.429], [8.684, 8.039, 8.049], [2.943, 2.776, 7.289], [2.14, 5.26, 5.174], [8.478, 9.903, 5.518], [8.917, 2.245, 1.887], [7.014, 4.211, 5.252]], "Mg": [[4.375, 3.663, 5.019], [6.447, 4.431, 2.416], [0.605, 0.177, 7.791], [7.732, 2.502, 9.234], [0.121, 7.481, 3.953], [9.039, 4.854, 1.047], [4.72, 1.792, 1.547], [5.825, 7.803, 3.221]], "O": [[3.388, 8.164, 9.772], [0.477, 5.684, 4.841], [10.017, 4.483, 7.855], [8.376, 7.679, 9.746], [9.375, 9.505, 1.453], [10.098, 2.978, 4.76], [7.196, 4.327, 8.85], [6.515, 9.682, 3.627], [4.736, 1.283, 3.442], [2.099, 6.514, 8.44], [4.227, 4.956, 9.132], [4.897, 10.073, 7.5], [5.599, 4.901, 6.011], [0.856, 0.834, 9.789], [7.825, 9.327, 7.194], [5.262, 5.841, 2.975], [8.742, 0.39, 3.821], [7.194, 5.511, 0.906], [6.23, 3.196, 4.087], [1.259, 2.215, 7.437], [8.15, 6.564, 7.155], [0.062, 8.494, 8.023], [8.105, 5.436, 4.548], [7.068, 0.921, 5.717], [2.309, 9.461, 7.696], [5.32, 3.586, 0.78], [2.889, 4.292, 3.769], [0.634, 4.361, 2.448], [8.453, 3.761, 2.667], [3.41, 6.488, 4.835], [6.179, 7.448, 5.148], [4.293, 7.411, 7.189], [4.615, 0.262, 0.341], [2.35, 9.88, 1.878], [2.046, 1.675, 4.043], [8.87, 8.244, 4.973], [1.939, 7.059, 2.905], [3.712, 2.329, 8.827], [9.225, 1.829, 8.17], [1.589, 3.749, 9.579], [0.194, 5.895, 0.07], [4.116, 8.246, 2.431], [3.912, 1.995, 6.008], [2.75, 4.327, 6.494], [6.43, 1.275, 8.72], [7.364, 1.293, 1.981], [0.959, 8.483, 0.234], [9.961, 0.655, 5.976], [8.114, 3.604, 6.456], [9.215, 2.92, 0.257], [2.928, 2.632, 1.488], [0.976, 9.337, 3.99], [7.028, 8.29, 1.711], [9.732, 6.765, 2.175], [5.681, 6.781, 9.59], [2.851, 5.391, 1.242], [3.433, 9.467, 4.975], [0.263, 1.527, 2.262]], "Ti": [[3.319, 3.863, 0.138], [0.356, 0.774, 4.118], [6.553, 1.183, 3.898], [9.864, 2.645, 6.593]]}}, "structure_relaxed_by_dft": {"cubic_cell_side_angstrom": 10.253, "positions_angstrom": {"Al": [[9.679, 7.837, 0.732], [6.58, 0.296, 7.293], [3.679, 9.037, 6.745], [4.702, 0.888, 8.96], [0.785, 10.192, 1.025], [3.528, 5.991, 2.94], [8.313, 4.888, 7.674], [3.694, 9.134, 0.928], [0.988, 5.273, 8.871], [6.954, 7.196, 0.407], [1.137, 5.953, 1.683], [5.915, 4.933, 9.883], [1.846, 3.039, 2.825], [2.608, 8.755, 3.32], [4.879, 6.487, 5.816], [3.984, 6.75, 8.862], [3.532, 0.954, 4.674], [9.647, 4.527, 3.891], [0.338, 2.436, 9.315], [1.687, 8.226, 8.862], [7.864, 9.746, 2.33], [7.807, 6.956, 5.422], [8.688, 8.034, 8.047], [2.933, 2.777, 7.293], [2.129, 5.257, 5.185], [8.475, 9.898, 5.51], [8.923, 2.253, 1.878], [7.009, 4.206, 5.249]], "Mg": [[4.367, 3.662, 5.017], [6.449, 4.441, 2.414], [0.6, 0.177, 7.794], [7.722, 2.492, 9.251], [0.124, 7.48, 3.95], [9.04, 4.862, 1.046], [4.717, 1.787, 1.553], [5.819, 7.804, 3.221]], "O": [[3.389, 8.167, 9.769], [0.471, 5.68, 4.832], [10.013, 4.478, 7.877], [8.382, 7.679, 9.745], [9.39, 9.497, 1.465], [10.088, 2.964, 4.757], [7.195, 4.318, 8.846], [6.512, 9.688, 3.621], [4.741, 1.283, 3.449], [2.103, 6.517, 8.441], [4.224, 4.956, 9.142], [4.901, 10.069, 7.487], [5.595, 4.897, 6.006], [0.844, 0.844, 9.786], [7.833, 9.324, 7.19], [5.255, 5.839, 2.97], [8.745, 0.394, 3.82], [7.196, 5.513, 0.901], [6.228, 3.191, 4.081], [1.246, 2.216, 7.449], [8.157, 6.563, 7.146], [0.07, 8.49, 8.013], [8.093, 5.431, 4.541], [7.077, 0.925, 5.715], [2.313, 9.47, 7.694], [5.323, 3.581, 0.778], [2.871, 4.284, 3.776], [0.628, 4.357, 2.45], [8.45, 3.764, 2.66], [3.405, 6.476, 4.836], [6.172, 7.445, 5.146], [4.287, 7.407, 7.188], [4.606, 0.266, 0.34], [2.346, 9.881, 1.876], [2.047, 1.665, 4.042], [8.854, 8.241, 4.948], [1.939, 7.058, 2.903], [3.703, 2.322, 8.824], [9.21, 1.83, 8.167], [1.593, 3.753, 9.582], [0.203, 5.898, 0.076], [4.114, 8.251, 2.427], [3.899, 2.001, 6.006], [2.74, 4.326, 6.505], [6.422, 1.27, 8.723], [7.38, 1.288, 1.967], [0.959, 8.487, 0.223], [9.963, 0.646, 5.973], [8.12, 3.611, 6.449], [9.224, 2.931, 0.251], [2.936, 2.636, 1.5], [0.973, 9.331, 3.993], [7.039, 8.285, 1.718], [9.727, 6.758, 2.179], [5.679, 6.783, 9.587], [2.847, 5.383, 1.251], [3.428, 9.461, 4.97], [0.275, 1.546, 2.265]], "Ti": [[3.317, 3.858, 0.145], [0.359, 0.775, 4.116], [6.568, 1.192, 3.891], [9.846, 2.631, 6.59]]}}, "run_times": ["melt and quench on the learned potential PET-MAD-S 1.6 (with VASP's single points, to correct its pressure), 6 runs (98 atoms): 6,081 to 10,310 s each on 4 vCPUs (AMD EPYC).", "r²SCAN+rVV10 relaxation in VASP, 6 runs (98 atoms): 272 to 665 s each on 16 vCPUs (AMD EPYC).", "r²SCAN response to a field in VASP, 4 runs (98 atoms): 519 to 1,132 s each on 16 vCPUs (AMD EPYC, Intel Xeon).", "r²SCAN+rVV10 force constants in VASP, 4 runs (98 atoms): 461 to 886 s each on 16 vCPUs (AMD EPYC, Intel Xeon).", "r²SCAN+rVV10 elastic constants in VASP, 6 runs (98 atoms): 600 to 907 s each on 16 vCPUs (AMD EPYC, Intel Xeon).", "HSE06 levels in VASP, 4 runs (98 atoms): 106 to 138 s each on 16 vCPUs (AMD EPYC, Intel Xeon).", "r²SCAN optical spectrum in VASP, 4 runs (98 atoms): 257 to 513 s each on 16 vCPUs (AMD EPYC, Intel Xeon)."]}